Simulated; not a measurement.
{"formula": "C6H2N3O7Tl", "space_group": "P2_1/c", "property": "electric field gradients and quadrupole couplings", "method": {"name": "r²SCAN+rVV10", "program": "dft", "known_error": "In our tests on 74 crystals, 83 quadrupole couplings of various elements lay typically 10% from the measured ones, and within 25% four times in five, though small ones can be far off."}, "notes": ["The gradients are for atoms at rest. Vzz is the tensor's principal value of largest size. A coupling is the size of eQVzz/h, for the isotope's tabulated quadrupole moment Q (Stone, IAEA, INDC(NDS)-0833, 2021). A site's number counts its element's sites in the structure's order.", "Spin–orbit coupling is left out, which can move the gradients at and beside Tl. In our tests it moved some heavy elements' by next to nothing, and Bi's in Bi₂Se₃ by over half.", "We haven't compared a gradient at Tl with measurement, so the known error doesn't cover it.", "Our tests had no ²H, and no ¹⁴N in a molecule. Where water or a CH₃, NH₃ or NH₄ group turns, a measured coupling is an average, and can be far smaller.", "The remaining notes are on the crystal's structure and ground state.", "The gap in r²SCAN+rVV10 is typically 20 to 30% too narrow, by our tests."], "caution": "Some of these results are doubtful; see the notes after them.", "structure": {"cell": {"a": 3.69, "b": 15.983, "c": 14.867, "beta": 87.6}, "sites": [["Tl", "4e", 0.022, 0.0337, 0.1851], ["C", "4e", 0.2694, 0.6466, 0.9563], ["C", "4e", 0.272, 0.7154, 0.9004], ["C", "4e", 0.3905, 0.6545, 0.0432], ["C", "4e", 0.4165, 0.7035, 0.4257], ["C", "4e", 0.4817, 0.2017, 0.9807], ["C", "4e", 0.5049, 0.731, 0.0765], ["O", "4e", 0.0543, 0.7353, 0.2663], ["O", "4e", 0.0282, 0.6316, 0.7926], ["O", "4e", 0.1825, 0.0748, 0.9877], ["O", "4e", 0.2388, 0.5184, 0.0773], ["O", "4e", 0.4453, 0.6415, 0.3754], ["O", "4e", 0.4811, 0.1082, 0.8643], ["O", "4e", 0.5191, 0.5914, 0.1761], ["N", "4e", 0.1122, 0.7032, 0.8133], ["N", "4e", 0.3829, 0.5832, 0.1017], ["N", "4e", 0.3741, 0.1231, 0.9423], ["H", "4e", 0.1691, 0.5874, 0.9327], ["H", "4e", 0.4144, 0.237, 0.3545]], "relaxed_in": "r²SCAN+rVV10", "starting_structure": "a measured one from the Crystallography Open Database"}, "values": {"sites": {"Tl": {"Vzz_1e21_V_per_m2": -5.82, "asymmetry": 0.7}, "C1": {"Vzz_1e21_V_per_m2": 4.21, "asymmetry": 0.31}, "C2": {"Vzz_1e21_V_per_m2": 2.68, "asymmetry": 0.58}, "C3": {"Vzz_1e21_V_per_m2": 2.65, "asymmetry": 0.64}, "C4": {"Vzz_1e21_V_per_m2": 3.0, "asymmetry": 0.14}, "C5": {"Vzz_1e21_V_per_m2": 2.79, "asymmetry": 0.59}, "C6": {"Vzz_1e21_V_per_m2": 4.06, "asymmetry": 0.26}, "O1": {"Vzz_1e21_V_per_m2": -22.7, "asymmetry": 0.66, "isotope": "17O", "quadrupole_coupling_size_MHz": 14.1, "highest_NQR_line_MHz": 3.94}, "O2": {"Vzz_1e21_V_per_m2": -21.8, "asymmetry": 0.73, "isotope": "17O", "quadrupole_coupling_size_MHz": 13.5, "highest_NQR_line_MHz": 3.74}, "O3": {"Vzz_1e21_V_per_m2": -22.0, "asymmetry": 0.67, "isotope": "17O", "quadrupole_coupling_size_MHz": 13.6, "highest_NQR_line_MHz": 3.81}, "O4": {"Vzz_1e21_V_per_m2": -22.1, "asymmetry": 0.7, "isotope": "17O", "quadrupole_coupling_size_MHz": 13.7, "highest_NQR_line_MHz": 3.81}, "O5": {"Vzz_1e21_V_per_m2": -16.4, "asymmetry": 0.32, "isotope": "17O", "quadrupole_coupling_size_MHz": 10.2, "highest_NQR_line_MHz": 2.99}, "O6": {"Vzz_1e21_V_per_m2": -21.5, "asymmetry": 0.72, "isotope": "17O", "quadrupole_coupling_size_MHz": 13.3, "highest_NQR_line_MHz": 3.68}, "O7": {"Vzz_1e21_V_per_m2": -21.2, "asymmetry": 0.83, "isotope": "17O", "quadrupole_coupling_size_MHz": 13.1, "highest_NQR_line_MHz": 3.56}, "N1": {"Vzz_1e21_V_per_m2": -1.84, "asymmetry": 0.25, "Vzz_axis": "at 61° to its shortest bond (to O)", "isotope": "14N", "quadrupole_coupling_size_MHz": 0.907, "highest_NQR_line_MHz": 0.737}, "N2": {"Vzz_1e21_V_per_m2": -2.14, "asymmetry": 0.45, "Vzz_axis": "at 59° to its shortest bond (to O)", "isotope": "14N", "quadrupole_coupling_size_MHz": 1.06, "highest_NQR_line_MHz": 0.912}, "N3": {"Vzz_1e21_V_per_m2": -2.13, "asymmetry": 0.48, "Vzz_axis": "at 61° to its shortest bond (to O)", "isotope": "14N", "quadrupole_coupling_size_MHz": 1.05, "highest_NQR_line_MHz": 0.914}, "H1": {"Vzz_1e21_V_per_m2": 2.76, "asymmetry": 0.01, "isotope": "2H", "quadrupole_coupling_size_MHz": 0.191, "highest_NQR_line_MHz": 0.144}, "H2": {"Vzz_1e21_V_per_m2": 2.72, "asymmetry": 0.04, "isotope": "2H", "quadrupole_coupling_size_MHz": 0.188, "highest_NQR_line_MHz": 0.143}}}, "ground_state": {"method": "r²SCAN+rVV10", "program": "dft", "energy_above_hull_meV_per_atom": 659, "magnetic_order": "none"}, "notes_on_the_results": {"notes": ["By Löwdin's projections, N1's p orbital along the axis of Vzz holds 1.12 electrons, and the two across it 1.07 each on average; N2's p orbital along the axis of Vzz holds 1.13 electrons, and the two across it 1.07 each on average; N3's p orbital along the axis of Vzz holds 1.13 electrons, and the two across it 1.06 each on average. These counts move charge from anions to cations, so they compare only between sites with like neighbours, and to about 0.03 electron. In our tests an imbalance of under 0.2 electron followed the gradient poorly.", "Where the asymmetry is near 1, Vzz's sign and axis say little.", "The remaining notes are on the crystal's structure and ground state.", "The crystal's relaxation moved far from the starting structure.", "Its volume ends 9% smaller and its cell's a ends 7% shorter than in the measured structure from which it began."]}, "run_times": {"this_property": ["r²SCAN+rVV10 single point with electric field gradients (76 atoms, 48 k-points): 56 s on 16 vCPUs (AMD EPYC).", "r²SCAN+rVV10 single point (76 atoms, 48 k-points): 74 s on 16 vCPUs (AMD EPYC).", "Together these used 35 vCPU-minutes."]}}